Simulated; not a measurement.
{"formula": "Y4NiIn", "space_group": "F-43m", "property": "relaxed structure and formation energy", "method": {"name": "r²SCAN", "program": "dft", "known_error": "On alloys and other crystals with few anions or none in our tests, it missed measured formation enthalpies by 0.05 eV per atom and volumes by 1.5% on average. Its competing phases and elements may have used any of our builds. Put on one zero, their energies agreed within 0.13 meV per atom in nine of ten, but about one magnetic run in fifty ended in another state."}, "notes": ["A learned potential took the relaxation's first steps, and DFT finished it. No distortion of lower symmetry was looked for, except any that an order of spins or orbitals brings, so the crystal may be unstable against one.", "The hull is built from a list of measured and predicted phases of these elements, in the same method. Most of those were relaxed by a learned potential and then loosely by DFT, which in a few left the potential's cell as it was.", "In our tests the cohesive energies of 22 transition metals missed by 0.4 eV per atom on average, and a compound carries its elements' errors in proportion.", "The states at the Fermi level are averaged over about 0.1 eV.", "A label such as Y1 counts that element's sites, in the structure's order.", "The formation energy is relative to hcp Y (ferromagnetic in r²SCAN, unlike the real metal; the moments lower that metal by about 40 meV per Y atom), ferromagnetic fcc Ni and tetragonal In.", "Our list of phases has no other structure of this formula, so none was compared."], "structure": {"cell": {"a": 13.604}, "sites": [["Y", "16e", 0.0984, 0.0984, 0.0984], ["Y", "24f", 0.3114, 0, 0], ["Y", "24g", 0.5613, 0.25, 0.25], ["Ni", "16e", 0.8924, 0.8924, 0.8924], ["In", "16e", 0.3327, 0.3327, 0.3327]], "relaxed_in": "r²SCAN", "before_relaxation": {"source": "a calculated one from the Alexandria database", "space_group": "F-43m", "cell": {"a": 13.632}, "sites": [["Y", "16e", 0.0986, 0.0986, 0.0986], ["Y", "24f", 0.3125, 0, 0], ["Y", "24g", 0.5616, 0.25, 0.25], ["Ni", "16e", 0.8926, 0.8926, 0.8926], ["In", "16e", 0.3329, 0.3329, 0.3329]]}}, "values": {"formation_energy_eV_per_atom": -0.388, "energy_above_hull_meV_per_atom": 13, "cohesive_energy_eV_per_atom": 4.31, "band_gap_eV": 0.0, "states_at_fermi_level_per_eV_per_atom": 0.99, "unenhanced_sommerfeld_coefficient_mJ_per_K2_per_mol_of_atoms": 2.34, "density_g_per_cm3": 5.58, "volume_Å3_per_atom": 26.23, "magnetic_order": "none", "dimensions_of_bonding": 3, "is_polar": false, "nearest_neighbours_Å": {"Y–Ni": 2.81, "In–In": 3.18, "Y–In": 3.23}, "neighbours": {"Y1": "3 Ni at 2.81 Å, 3 In at 3.45 Å and 6 Y (3 at 3.46 and 3 at 3.64 Å)", "Y2": "2 In at 3.23 Å, 2 Ni at 3.46 Å and 10 Y (2 at 3.46, 4 at 3.60 and 4 at 3.63 Å)", "Y3": "2 Ni at 2.81 Å (154° apart), 2 In at 3.49 Å and 10 Y (4 at 3.60, 4 at 3.63 and 2 at 3.64 Å)", "Ni": "9 Y (6 at 2.81 and 3 at 3.46 Å)", "In": "3 In at 3.18 Å and 9 Y (3 at 3.23, 3 at 3.45 and 3 at 3.49 Å) [icosahedron]"}, "lowest_mixture_of_other_formulas": [{"formula": "Y8NiIn3", "space_group": "P6_3mc", "share_of_atoms": 0.571, "formation_energy_eV_per_atom": -0.46, "structure_is_by_analogy": true}, {"formula": "Y12Ni5In", "space_group": "Immm", "share_of_atoms": 0.429, "formation_energy_eV_per_atom": -0.321, "structure_is_from": "Alexandria"}], "energy_above_that_mixture_meV_per_atom": 13}, "notes_on_the_results": {"notes": ["The relaxed crystal is itself among the listed phases, one from Alexandria.", "No lower state came from starting with parallel or opposed spins. The first, coarse run had moments, which died in the relaxation."]}, "run_times": {"relaxation_and_ground_state": ["The learned potential PET-OMat, first guess at the structure, which DFT may not use (24 atoms): 10 s on 4 vCPUs (AMD EPYC).", "r²SCAN single point, 3 runs (24 atoms): from 18 s (4×4×4 k-mesh, light settings) to 37 s (16 k-points, spin-polarised) on 4 vCPUs (Intel Xeon), summing to 86 s.", "r²SCAN single point, 19 runs (spin-polarised, light settings): from 22 s (24 atoms, 4×4×4 k-mesh) to 2.3 min (48 atoms, 32 k-points) on 16 vCPUs (Intel Xeon), summing to 15 min.", "r²SCAN relaxation (24 atoms, 4×4×4 k-mesh, spin-polarised, 5 steps): 1.8 min on 16 vCPUs (Intel Xeon).", "r²SCAN single point with band energies (24 atoms, 4×4×4 k-mesh, bands at 32 k-points): 28 s on 16 vCPUs (Intel Xeon).", "Together these used 4.8 vCPU-hours."]}}